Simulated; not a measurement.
{"formula": "HoB2C2", "space_group": "P4/mbm", "property": "orbital make-up of the electronic states", "method": {"name": "r²SCAN, with Löwdin's projections of the states", "program": "our DFT code", "known_error": "In our tests on 61 crystals, our DFT code and VASP agreed within 0.05 eV on a centre and 1 point on a share nine times in ten, but another choice of orbitals often changes a share by 10 to 60% of itself, and typically moves a centre by 0.1 eV, or by 0.3 for an early metal's d and 0.7 for a metal's p."}, "notes": ["Our DFT code projects the states on free atoms' orbitals, made orthogonal by Löwdin's method, and our own script averages over energy, so counts and shares are approximate.", "A shell's centre is the mean energy of the middle 80% of its filled states, over all its element's atoms, and its marks are the means around their 10% and 90% points. Its count includes its share of the bonds, so a formally empty shell has one too.", "Energies are from the Fermi level, and states are counted down to −17 eV. A shell may have gaps between its marks, so its centre is a mean and needn't be a level. Weight in a distant band can pull a mark far out, and the centre too.", "Densities of states are of both spins, and are converged to about 5%, except beside narrow peaks and in dips. Those at the Fermi level are averaged over about 0.1 eV, so beside a steep edge they take in its tail.", "The rest of the states lies in shells that aren't named, such as most elements' outer s, or in no orbital, as between the atoms. Most metals' empty p shells aren't projected on, so their neighbours' counts and shares take in part of that weight.", "The d shell of Ho is wide enough to take in part of the neighbours' states, so its weight in the filled states and at the Fermi level can be too high.", "The remaining notes are on the crystal's structure and ground state.", "Ho is calculated as trivalent, with its 4f electrons held in the core, so their moment and levels are left out. Its PAW file is pslibrary's, regenerated with an added f projector that was set by agreement with VASP."], "values": {"filled_shells": {"Ho 5d": {"electrons_per_atom": 1.8, "centre_eV": null, "lower_mark_eV": null, "upper_mark_eV": -0.5}, "B 2p": {"electrons_per_atom": 2.3, "centre_eV": null, "lower_mark_eV": null, "upper_mark_eV": -2.5}, "C 2p": {"electrons_per_atom": 3.4, "centre_eV": -5.66, "lower_mark_eV": -10.3, "upper_mark_eV": -2.7}}, "states_at_the_fermi_level_per_eV_per_atom": 0.17, "mean_states_per_eV_per_atom_in_ranges_from_the_fermi_level": {"−1.5 to 0 eV": 0.098, "−0.3 to 0 eV": 0.14, "0 to 0.3 eV": 0.18, "0 to 1.5 eV": 0.15}, "shares_at_the_fermi_level_percent": {"Ho 5d": 57, "B 2p": 22, "C 2p": 15, "the rest": 6}, "states_at_the_fermi_level_per_eV_per_atom_of_its_element": {"Ho 5d": 0.48, "B 2p": 0.094, "C 2p": 0.063}}, "structure": {"cell": {"a": 5.324, "c": 3.531}, "sites": [["Ho", "2a", 0, 0, 0], ["B", "4h", 0.1362, 0.6362, 0.5], ["C", "4h", 0.3377, 0.8377, 0.5]], "relaxed_in": "r²SCAN", "starting_structure": "a measured one from the Crystallography Open Database"}, "ground_state": {"method": "r²SCAN", "program": "our DFT code", "energy_above_hull_meV_per_atom": 0, "magnetic_order_without_4f_moments": "none"}, "notes_on_the_results": {"notes": ["Part of Ho 5d lies far down, among the s bands, which pull its lower mark down to −13.4 eV, and can pull its centre too, which comes out at −4.88 eV, so neither is given as a value.", "Part of B 2p lies far down, among the s bands, which pull its lower mark down to −14.4 eV, and can pull its centre too, which comes out at −7.34 eV, so neither is given as a value.", "Within 1.5 eV of the Fermi level the density of states, per eV and atom and averaged over about 0.1 eV, is highest (0.19) at +0.70 eV. Within 1.5 eV of the Fermi level it is lowest (0.055) at −1.35 eV."]}, "run_times": {"this_property": ["Our DFT code, r²SCAN single point with density of states (10 atoms, 490 k-points, 3,211-point k-mesh for the density of states): 8 s on 16 vCPUs (AMD EPYC)."]}}